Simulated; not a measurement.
{"formula": "BaMoO4", "space_group": "I4_1/a", "property": "refractive index and optical absorption", "method": {"name": "r²SCAN by independent particles, moved to HSE06's gap, without excitons, local fields, phonons or spin–orbit coupling", "program": "dft", "known_error": "In our tests on 54 crystals with direct gaps over 1.2 eV, it missed the refractive index measured below the gap by 3% on average, while Abbe numbers were about a quarter too high, and absorption near the edge was often only half the measured."}, "notes": ["The onsets share the error of HSE06's gap. In our tests on 35 oxides of early transition metals to which it gave over 4 eV, HSE06's gap was always wider than the measured one, mostly an edge of absorption, by 1.0 eV on average.", "The remaining notes are on the crystal's structure and ground state.", "In a wide-gap oxide of Ti, V, Nb, Ta, Mo or W, the gap in r²SCAN is typically 0 to 15% below the measured edge of absorption, by our tests."], "caution": "The crystal's structure or ground state is in some doubt; see the notes after the results.", "values": {"refractive_index_at_long_wavelengths": 1.94, "electronic_permittivity": 3.76, "refractive_index_at_589_nm": 1.98, "refractive_index_at_589_nm_by_polarisation": {"across c": 1.99, "along c": 1.96}, "birefringence_at_long_wavelengths": 0.03, "birefringence_at_589_nm": 0.032, "abbe_number": 33, "onset_of_direct_absorption_at_1_per_μm_eV": 5.69, "onset_above_band_gap_eV": 0.1, "onset_of_direct_absorption_at_10_per_μm_eV": 5.82, "direct_absorption_at_589_nm_per_μm": 0, "efficiency_of_an_ideal_solar_cell_0.5_μm_thick_by_direct_absorption_percent": 0.0}, "structure": {"origin_choice": 2, "cell": {"a": 5.615, "c": 12.761}, "sites": [["Ba", "4a", 0, 0.25, 0.125], ["Mo", "4b", 0, 0.25, 0.625], ["O", "16f", 0.1209, 0.0177, 0.7025]], "relaxed_in": "r²SCAN", "starting_structure": "a measured one from the Crystallography Open Database"}, "measured": ["The measured optical gap is 4.43 eV, at an unstated temperature, by optical absorption, on a single crystal, taken here to be of the form with space group I4_1/a (Monteseguro et al., 2019).", "A measured optical gap includes the effect of vibrations, which usually narrow it, by as much as 1 eV in the widest gaps. The exciton's binding lowers it too, and only some calculations include that. It can lie above a calculated one where the gap is indirect or forbidden, or where it is read from a Tauc plot, which depends on the kind of transition that is assumed."], "ground_state": {"method": "r²SCAN", "program": "dft", "energy_above_hull_meV_per_atom": 0, "magnetic_order": "none"}, "notes_on_the_results": {"notes": ["Every transition is moved up by 1.08 eV, which makes the least direct gap 5.59 eV, as in HSE06. That is also its band gap.", "The transition across r²SCAN's least direct gap, at Γ, is forbidden or nearly so: its Kane energy 2|p|²/m is under 0.01 eV. The first transition at that point whose mean Kane energy is 1 eV or more lies 0.39 eV higher.", "The polarisations' onsets lie close together: their spread, from where one reaches 1 per μm to where all do, is 0.04 eV.", "Up to 13 eV, the mean ε₂, smoothed, has peaks of 7.9 at 6.3 eV, 7.8 at 9.3 eV and 4.4 at 11.1 eV.", "The remaining notes are on the crystal's structure and ground state.", "Learned potentials relaxed some other structures of this formula and put them higher, and DFT didn't calculate them, so one may still be lower."]}, "run_times": {"this_property": ["HSE06 single point with band energies (12 atoms, 32 k-points, bands at 1 k-point): 41 s on 16 vCPUs (Intel Xeon).", "r²SCAN single point with independent-particle optics, 2 runs (12 atoms, 75 k-points): 22 s (1 k-point for the optics, 46 empty bands) and 6.3 min (62 empty bands) on 4 vCPUs (Intel Xeon).", "Together these used 38 vCPU-minutes."]}}